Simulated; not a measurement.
{"formula": "Sr2Ni3IrAs4", "space_group": "P-4m2", "property": "electric field gradients and quadrupole couplings", "method": {"name": "r²SCAN", "program": "our DFT code", "known_error": "These runs use our DFT code's usual PAW data, as the ground state did."}, "notes": ["The gradients are for atoms at rest. Vzz is the tensor's principal value of largest size. A coupling is the size of eQVzz/h, for the isotope's tabulated quadrupole moment Q (Stone, IAEA, INDC(NDS)-0833, 2021). A site's number counts its element's sites in the structure's order.", "Spin–orbit coupling is left out, which can move the gradients at and beside Ir. In our tests it moved some heavy elements' by next to nothing, and Bi's in Bi₂Se₃ by over half.", "The gradients are those of the magnetic state, whose order, uneven filling of the orbitals or slight distortion can give a site a gradient or an asymmetry that the structure's symmetry forbids. Where it makes a site's atoms differ, the largest is given. An NQR line leaves out the hyperfine field of that order, which would split it.", "The gradient at Ir depends on how its open d shell is filled, which spin–orbit coupling, left out here, can change. In our tests on four salts of Fe with nearly degenerate d orbitals, the splittings were mostly 1.6 to 3 times too large.", "The remaining notes are on the crystal's structure and ground state.", "r²SCAN can give a metal moments that are too large, or that the real one lacks, and can choose the wrong order."], "caution": "The crystal's structure or ground state is in some doubt; see the notes after the results.", "values": {"sites": {"Sr": {"Vzz_1e21_V_per_m2": 0.93, "asymmetry": 0.08, "isotope": "87Sr", "quadrupole_coupling_size_MHz": 6.86, "highest_NQR_line_MHz": 1.14}, "Ni1": {"Vzz_1e21_V_per_m2": -6.33, "asymmetry": 0.0, "isotope": "61Ni", "quadrupole_coupling_size_MHz": 24.8, "highest_NQR_line_MHz": 12.4}, "Ni2": {"Vzz_1e21_V_per_m2": -1.48, "asymmetry": 0.72, "isotope": "61Ni", "quadrupole_coupling_size_MHz": 5.78, "highest_NQR_line_MHz": 3.13}, "Ir": {"Vzz_1e21_V_per_m2": -8.25, "asymmetry": 0.0, "Vzz_axis": "along c", "isotope": "191Ir", "quadrupole_coupling_size_MHz": 163, "highest_NQR_line_MHz": 81.4}, "As1": {"Vzz_1e21_V_per_m2": -13.6, "asymmetry": 0.0, "isotope": "75As", "quadrupole_coupling_size_MHz": 102, "highest_NQR_line_MHz": 51.1}, "As2": {"Vzz_1e21_V_per_m2": -13.7, "asymmetry": 0.0, "isotope": "75As", "quadrupole_coupling_size_MHz": 103, "highest_NQR_line_MHz": 51.4}, "As3": {"Vzz_1e21_V_per_m2": 1.23, "asymmetry": 0.07, "isotope": "75As", "quadrupole_coupling_size_MHz": 9.28, "highest_NQR_line_MHz": 4.64}}}, "structure": {"cell": {"a": 4.22, "c": 9.845}, "sites": [["Sr", "2g", 0, 0.5, 0.2562], ["Ni", "1a", 0, 0, 0], ["Ni", "2g", 0, 0.5, 0.6144], ["Ir", "1b", 0.5, 0.5, 0], ["As", "1c", 0.5, 0.5, 0.5], ["As", "1d", 0, 0, 0.5], ["As", "2g", 0, 0.5, 0.8626]], "relaxed_in": "r²SCAN", "starting_structure": "a calculated one from the Alexandria database"}, "ground_state": {"method": "r²SCAN", "program": "our DFT code", "energy_above_hull_meV_per_atom": 54, "magnetic_order": "antiferromagnetic", "kind_of_order_is_decided_in_this_method": false}, "notes_on_the_results": {"notes": ["By Löwdin's projections in our DFT code, Ir's d orbitals hold 8.12 electrons, and dxy + dx²−y² − (dxz + dyz)/2 − dz² is −0.13, with z along the axis of Vzz. These counts move charge from anions to cations, so they compare only between sites with like neighbours, and to about 0.03 electron. A positive imbalance makes Vzz more positive, but uneven p orbitals, which aren't counted, often outweigh it.", "The gradient at Ir is less sure than the known error says.", "The gradient at Ni1 and Ni2 is less sure than the known error says. In our repeats of gradients over 0.3 × 10²¹ V/m² that passed our other checks, our DFT code's and VASP's sizes differed by over a quarter at 17 of 48 sites of Ni, against 4% of the sites of most other elements.", "At Sr, Ni1, Ni2, As1, As2 and As3, a coarser mesh of k-points may change the gradient by up to a quarter, or by 0.04 × 10²¹ V/m² where it is small.", "The remaining notes are on the crystal's structure and ground state.", "The magnetic order is undecided, since the lowest states are too close to rank with confidence."]}, "run_times": {"this_property": ["Our DFT code, r²SCAN single point with electric field gradients (20 atoms, 576 k-points, spin-polarised): 1.9 min on 16 vCPUs (Intel Xeon).", "Our DFT code, r²SCAN single point with electric field gradients on a coarser k-mesh as a check (20 atoms, 288 k-points, spin-polarised): 10 min on 4 vCPUs (Intel Xeon).", "Our DFT code, r²SCAN single point (20 atoms, 288 k-points, spin-polarised): 95 s on 16 vCPUs (AMD EPYC).", "Together these used 97 vCPU-minutes."]}}